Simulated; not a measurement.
{"formula": "KH4C2PO6", "space_group": "P2_1", "property": "Seebeck coefficient against doping and temperature", "of": {"carriers": "electrons"}, "method": {"name": "Boltzmann equation at a constant relaxation time, on HSE06's bands with spin–orbit coupling, as our own script fitted them to its levels and r²SCAN's", "program": "The DFT code and BoltzTraP2 26.3.1", "known_error": "In our only tests with gaps over 1 eV in r²SCAN, on three oxides and TiCoSb, whose gaps reach 2.2 eV, it fell short of all 14 measured coefficients, typically by a third. Our checks add no k-points between the lines that a note describes, so a value can occasionally be off by several times what they show, above all where many bands cross near an edge, as in a supercell."}, "notes": ["Each mass is that of one parabolic band with as many electrons and the same conductivity or Seebeck coefficient.", "The values without an axis are for grains of all orientations side by side. In so low a symmetry the axes are the conductivity's principal ones, which are found anew at each doping and temperature.", "While one sign of carrier conducts, the coefficient depends on how the relaxation time changes with energy, and not on its length. The second set of values has scattering in proportion to the density of states, which in doped crystals missed measurements by more, nearly always falling short, and sometimes had the wrong sign.", "Doping only moves the Fermi level in the static crystal's bands, which is crude at 10²¹ per cm³. Phonon drag and polarons are left out, and whether the crystal can be so doped or so heated isn't calculated.", "The remaining notes are on the crystal's structure and ground state.", "The gap in r²SCAN is typically 20 to 30% too narrow, by our tests."], "caution": "Some of these results are doubtful; see the notes after them.", "structure": {"cell": {"a": 7.89, "b": 4.591, "c": 8.589, "beta": 100.09}, "sites": [["K", "2a", 0.2136, 0, 0.0305], ["H", "2a", 0.0492, 0.3714, 0.7137], ["H", "2a", 0.2142, 0.2611, 0.4991], ["H", "2a", 0.3813, 0.3989, 0.4077], ["H", "2a", 0.4781, 0.1029, 0.792], ["C", "2a", 0.1343, 0.5863, 0.33], ["C", "2a", 0.2691, 0.4602, 0.4583], ["P", "2a", 0.3692, 0.5536, 0.7617], ["O", "2a", 0.0579, 0.8196, 0.3699], ["O", "2a", 0.1012, 0.4705, 0.199], ["O", "2a", 0.2129, 0.4367, 0.8205], ["O", "2a", 0.318, 0.6643, 0.583], ["O", "2a", 0.4549, 0.8095, 0.8524], ["O", "2a", 0.4941, 0.8078, 0.2454]], "relaxed_in": "r²SCAN", "starting_structure": "a measured one from the Crystallography Open Database"}, "values": {"net_doping_per_cm3": [1e+18, 1e+19, 1e+20, 1e+21], "seebeck_coefficient_microvolt_per_K": {"300 K": [-739, -540, -344, -155], "600 K": [-790, -592, -393, -192], "900 K": [-803, -605, -406, -203]}, "seebeck_coefficient_with_scattering_by_density_of_states_microvolt_per_K": {"300 K": [-671, -472, -275, -91], "600 K": [-754, -556, -358, -161], "900 K": [-784, -586, -387, -187]}, "seebeck_coefficient_by_axis_microvolt_per_K": {"best conducting": {"300 K": [-731, -533, -336, -145], "600 K": [-781, -583, -384, -182], "900 K": [-796, -597, -398, -195]}, "second": {"300 K": [-752, -554, -356, -160], "600 K": [-823, -624, -426, -226], "900 K": [-827, -628, -429, -226]}, "third": {"300 K": [-765, -567, -373, -202], "600 K": [-793, -595, -396, -194], "900 K": [-805, -607, -408, -205]}}, "conductivity_over_relaxation_time_1e18_per_ohm_m_s": {"300 K": [0.0035, 0.035, 0.34, 2.8], "600 K": [0.0018, 0.018, 0.18, 1.6], "900 K": [0.0012, 0.012, 0.12, 1.1]}, "conductivity_over_relaxation_time_by_axis_1e18_per_ohm_m_s": {"best conducting": {"300 K": [0.0076, 0.075, 0.74, 5.9], "600 K": [0.0036, 0.036, 0.35, 3.1], "900 K": [0.0023, 0.023, 0.23, 2.0]}, "second": {"300 K": [0.0016, 0.016, 0.16, 1.3], "600 K": [0.00091, 0.0091, 0.09, 0.85], "900 K": [0.00069, 0.0069, 0.069, 0.65]}, "third": {"300 K": [0.0014, 0.014, 0.13, 1.1], "600 K": [0.00085, 0.0085, 0.084, 0.75], "900 K": [0.00057, 0.0057, 0.057, 0.52]}}, "fermi_level_above_the_conduction_band_bottom_eV": {"300 K": [-0.17, -0.11, -0.05, 0.02], "600 K": [-0.4, -0.28, -0.16, -0.03], "900 K": [-0.64, -0.46, -0.28, -0.09]}, "conductivity_mass_in_electron_masses": {"300 K": [8.1, 8.1, 8.3, 10], "600 K": [16, 16, 16, 18], "900 K": [24, 24, 24, 26]}, "seebeck_mass_in_electron_masses": {"300 K": [6.7, 6.7, 6.7, 6.4], "600 K": [5.0, 5.0, 4.9, 4.5], "900 K": [3.7, 3.7, 3.6, 3.3]}, "highest_power_factor_over_relaxation_time_1e10_W_per_m_K2_s": {"300 K": 7.0, "600 K": 5.8, "900 K": 4.4}, "doping_at_that_power_factor_per_cm3": {"300 K": 7e+20, "600 K": 9e+20, "900 K": 1e+21}, "seebeck_coefficient_at_that_power_factor_microvolt_per_K": {"300 K": -186, "600 K": -199, "900 K": -203}, "gap_of_these_bands_eV": 7.08}, "ground_state": {"method": "r²SCAN", "program": "dft", "energy_above_hull_meV_per_atom": 101, "magnetic_order": "none"}, "notes_on_the_results": {"notes": ["The electrons are so heavy that they may hop rather than move in bands, which the calculation assumes.", "The bands are r²SCAN's, corrected by a fit to HSE06's own levels at 38 k-points. Near the edges the fit misses a point that is left out of it by about 1 meV, on average.", "The bands have a gap of 7.08 eV, against a gap of 5.75 eV in r²SCAN with spin–orbit coupling.", "Within 0.3 eV of their bottom, the conduction bands have minima at the zone-boundary point k = (0.5, 0, −0.5) (one valley) and at the zone-boundary point k = (0.5, 0.5, −0.5) (one valley, 0.06 eV higher). Here k is in the reciprocal axes of the conventional cell. Valleys with a barrier of under 15 meV between them count as one. Where two bands cross, the interpolation can make the crossing look like a valley.", "The sums count the calculated bands' states within 1.2 eV of the band edges, with BoltzTraP2's limit on the Fermi function's argument (fd._FD_XMAX) set to 60. For the second set, our script finds the mean squared velocity at each energy in bins of 0.005 meV, on up to eight randomly shifted k-meshes.", "BoltzTraP2 interpolated the bands from 308 k-points that symmetry leaves distinct, and misses further points near the edges by about 1 meV. The crystal's lattice planes lie up to 8.5 Å apart, so each k-point near a band edge was put on a line of 12 across the zone, at right angles to those planes. As a check, the sums were repeated with lines of half as many, and with a Fourier series that is smoother from one line to the next, each time with other random shifts. That changes the given tables of Seebeck coefficients and conductivities by 1% or less, with a coefficient's size taken as at least 86 μV/K and at most 500.", "The highest power factor is sought among the dopings of 10¹⁷ to 10²¹ per cm³ that give the coefficient the carriers' own sign, and leave the Fermi level within 0.5 eV of the gap. At 900 K it is still rising at one of those limits."]}, "run_times": {"this_property": ["r²SCAN+SOC single point with band energies, 4 runs (28 atoms, 32 k-points): from 21 s (bands at 8 k-points) to 46 s (bands at 50 k-points) on 16 vCPUs (AMD EPYC), summing to 2.3 min.", "Gaussian-process model of a hybrid's correction to the bands, 3 runs: 1 to 2 s each on 4 vCPUs (Intel Xeon), summing to 4 s.", "HSE06+SOC single point with band energies, 2 runs (28 atoms, 18 k-points, light settings): 3.0 min (bands at 12 k-points) and 4.5 min (bands at 18 k-points) on 16 vCPUs (AMD EPYC).", "r²SCAN+SOC single point with band energies, 3 runs (28 atoms, 32 k-points, bands at 82 k-points): 2.2 to 3.8 min each on 16 vCPUs (Intel Xeon), summing to 9.5 min.", "BoltzTraP2, band interpolation and Boltzmann transport, 3 runs (28 atoms, 26 bands): from 31 s (308 irreducible k-points) to 35 s (156 irreducible k-points) on 4 vCPUs (AMD EPYC), summing to 98 s.", "BoltzTraP2, band interpolation and search for valleys (28 atoms, 26 bands, 68 irreducible k-points): 4 s on 4 vCPUs (AMD EPYC).", "Together these used 5.3 vCPU-hours."]}}